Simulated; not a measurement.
{"formula": "K3NaPu2O6", "space_group": "C2/c", "property": "barrier to an ion's migration", "of": {"ion": "O", "charge": -2, "mechanism": "interstitial", "path": "the easiest"}, "method": {"name": "r²SCAN in a supercell, on paths from nudged elastic bands in the learned potential PET-OMat", "program": "The DFT code, with UPET 0.3.1 and ASE 3.30 for the paths", "known_error": "For insulators' own interstitials we have compared only four barriers with measurements, and plain r²SCAN was 0.2 to 0.4 eV too low for F in three fluorites, and 0.06 for Ag in AgBr; none of those tests was on a magnet."}, "notes": ["The values leave out spin–orbit coupling.", "The remaining notes are on the crystal's structure and ground state.", "A partly filled 5f shell has several states in r²SCAN, and a calculation can end in one that is up to 0.1 eV per atom above the lowest, with another gap and another ranking of the magnetic orders.", "r²SCAN puts the filled 5f levels of plutonium too high and the empty ones too low, so the real gap may be much wider than r²SCAN's, as it was by 1.5 to 2 eV in our tests of three dioxides.", "With spin–orbit coupling a gap in r²SCAN is usually too narrow, so it needn't be nearer the real one than the gap without.", "r²SCAN can choose the wrong magnetic order, or give one to a crystal that really has none."], "caution": "The crystal's structure or ground state is in some doubt; see the notes after the results.", "structure": {"cell": {"a": 6.097, "b": 10.465, "c": 12.486, "beta": 99.32}, "sites": [["K", "4c", 0.25, 0.25, 0], ["K", "8f", 0.2323, 0.0779, 0.5], ["Na", "4e", 0, 0.9161, 0.25], ["Pu", "4e", 0, 0.2499, 0.25], ["Pu", "4e", 0, 0.5835, 0.25], ["O", "8f", 0.0974, 0.4164, 0.1532], ["O", "8f", 0.1523, 0.0997, 0.1553], ["O", "8f", 0.1526, 0.2676, 0.6542]], "relaxed_in": "r²SCAN", "starting_structure": "a guess, made by putting other elements into another crystal's structure, and relaxing or resizing it with learned potentials"}, "values": {"barrier_eV": null}, "ground_state": {"method": "r²SCAN", "program": "dft", "energy_above_hull_meV_per_atom": 0, "magnetic_order": "ferromagnetic", "kind_of_order_is_decided_in_this_method": false}, "notes_on_the_results": {"notes": ["No barrier is given, since with the charge of O as a simple ion, the saddle's supercell has no gap left, so either that isn't its charge or the supercell is too small.", "The search ran in the learned potential PET-OMat, in a supercell of 72 atoms that repeats every 10.5 Å, with the crystal's lattice held. The interstitial is made by adding O²⁻, against a uniform background charge.", "As the potential relaxes it in this supercell, without DFT, the interstitial can rest in several forms. Form A is at (0.05, 0.58, 0.43), with 1 Pu at 1.97 Å, 3 K at 2.40 Å and 3 O at 2.54 to 2.59 Å. Form B, which is 0.01 eV higher, is at (0.07, 0.26, 0.43), with 1 Pu at 1.97 Å, 3 K at 2.40 Å and 3 O at 2.54 to 2.59 Å. Form C, which is 0.63 eV higher, is at (0.16, 0.23, 0.82), with 2 Pu at 2.16 to 2.25 Å and 1 Na at 2.17 Å. Form D, which is 0.75 eV higher, is at (0.19, 0.04, 0.32), with 2 Pu at 2.08 to 2.36 Å, 1 Na at 2.17 Å and 1 K at 2.42 Å. In r²SCAN, form A is the lowest, and form B is 0.06 eV higher and form D is 0.57 eV higher.", "Energies are counted from the interstitial's lowest form, and the potential's values, in the same supercell, are in brackets. Those values, all of the potential's other figures below and the lengths of the hops come from structures that the potential relaxed and DFT didn't. The interstitial's hops calculated in r²SCAN are one from form A to form B, in which 2 atoms move together, by 2.14 and 2.13 Å, with its saddle at 0.95 eV (0.36); one from form A to form B, in which 2 atoms move together, by 2.14 and 2.14 Å, at 0.97 eV (0.44).", "The potential's own energies, on structures that it relaxed and DFT didn't, give 0.44 eV in this supercell. Taken as they stand, DFT's give a path along ⟨110⟩ at 0.97 eV. That figure fails a check, so it may be far off, and doesn't count as a value.", "In the supercell the potential has 0.44 eV for the saddle that limits its own easiest path, and on the same structures, with no atom moved, a second potential, MACE-MPA-0, has 0.51 eV.", "The remaining notes are on the crystal's structure and ground state.", "The ground state's moments on plutonium are the spins alone, without the orbital moments that spin–orbit coupling brings. The real moments on plutonium, and their order, may be quite different, or they may vanish.", "The magnetic order is undecided, since the lowest states are too close to rank with confidence."]}, "run_times": {"this_property": ["The learned potential PET-OMat, relaxations and nudged elastic bands for an interstitial's hops, then single points of the smaller cell in MACE-MPA-0 (73 atoms, at least 27 paths, minima and saddles relaxed again with 289 atoms): 95 min on 16 vCPUs (AMD EPYC).", "The learned potential PET-OMat, finite-difference Hessian to precondition DFT's steps, 5 runs (73 atoms): 38 to 51 s each on 4 vCPUs, summing to 3.8 min.", "r²SCAN single point, 20 runs (73 atoms, 4 k-points, spin-polarised, charged cell): 3.4 to 40 min each on 16 vCPUs, summing to 6.0 h.", "r²SCAN single point, with its SCF unconverged (73 atoms, 4 k-points, spin-polarised, charged cell): 4.2 min on 16 vCPUs (AMD EPYC).", "Together these used 122 vCPU-hours."]}}